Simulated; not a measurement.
{"material": "amorphous SiO₂/largely crystalline HfO₂ with an oxide layer of 50% Bi and 50% Zr", "family": "dipole layers between amorphous silica and largely crystalline hafnia", "design": {"dopant": "Bi", "codopant": "Zr", "share": 50}, "added_cations_1e14_per_cm2": {"Bi": 3.63, "Zr": 3.63}, "method": "Learned potentials made this structure. NEP89 quenched the two films, and PET-MAD relaxed them, and then, with every mass set to 25 u, melted the middle of the stack at 5000 K, held it at 3200 K for 4.5 ps, cooled it to 1400 K in 9 ps and then to 100 K, and relaxed it. r²SCAN at 500 eV (PAW, Γ point, dipole correction) then relaxed it for up to 12 steps, towards 0.12 eV/Å. Atoms tagged 0 stayed where the potentials put them, and those tagged 2 moved as one body. The undoped stacks' and crystalline oxides' values were calculated beforehand in the DFT code, with the same PAW files. A threshold shift is the vacuum step of a blank, which is the same stack with a layer of HfO₂, less this stack's.", "check_against_measurements": "This method missed its check: for six elements, differences between mean shifts were 0.32 V off, where 0.25 was allowed and predicting no change gives 0.44. That supports a large change's direction, and not its size. The other quantities are unchecked. No measured shift was compared for Bi. No measured shift was compared for Zr.", "limits": "There is no silicon channel, gate metal or fixed charge, and the layer was put at the interface by hand. The potentials have no explicit long-range electrostatics. PET-MAD's energies favour large dipoles more than r²SCAN's do, so it probably exaggerates differences between layers. The slab's free faces can set its gap. The melt's height is fixed by an assumed volume for each oxide, which the added thickness mostly repeats.", "note": "This is one small glass. Its step scatters from glass to glass by 0.6 to 1.2 V, depending on the layer, so only the mean of many is a prediction. A state's shares are as the DFT code divides it among the atoms, and another division would give other shares.", "zero_of_the_shifts": "The blank only adds HfO₂ to HfO₂, which should shift nothing, yet its vacuum step lies 0.26 ± 0.05 V from that of the stack with no layer, for an unknown cause. So the zero of these shifts is unsure by about that much, and those from the blank were mostly more negative than the measured ones.", "threshold_shift_of_all_cells_V": {"mean": -0.333, "standard_error": 0.068, "cells": 127, "mean_from_the_stack_with_no_layer": -0.069}, "r2SCAN": {"vacuum_step_hafnia_less_silica_eV": -1.835, "slab_gap_eV": 3.141, "highest_filled_state_shares": {"O": 0.79, "Si": 0.03, "Hf": 0.0, "Bi": 0.16, "Zr": 0.02}, "lowest_empty_state_shares": {"O": 0.39, "Si": 0.02, "Hf": 0.0, "Bi": 0.56, "Zr": 0.02}, "threshold_shift_V": -0.027, "largest_force_left_eV_per_angstrom": 0.843, "dopants": {"Bi": {"effective_coordination_number": 3.77, "oxygen_bond_angstrom": 2.199, "share_of_its_oxygens_on_Si": 0.6, "share_of_its_oxygens_on_Hf": 0.2}, "Zr": {"effective_coordination_number": 5.79, "oxygen_bond_angstrom": 2.114, "share_of_its_oxygens_on_Si": 0.26, "share_of_its_oxygens_on_Hf": 0.74}}, "Si_O_Si_bridges": 42, "oxygens_on_one_Si": 12, "O_O_bonds": 0}, "structure_from_the_learned_potentials": {"cell_angstrom": [10.5, 10.5, 29.0], "elements": "O O O O Si O Si O O O O O Si O O Si Si Si O Si Si O O O Si O Si O O Si O O O Si O O O O O Si Si O O Si O O O O O Si Si O O O O O O Si Si O Si O O O Si Si O O Si O O Si O Hf Hf O O O O O O O O O O O O Hf O O Hf Hf O O O Hf Hf O O Hf O Hf Hf O Hf Hf Hf Hf O O Hf O Hf O O O O O O O O O O Hf O O O O Hf Hf Hf Hf O O O O Hf O Hf O O Hf O O O O O O O O Bi O Zr Bi O O Zr O O Bi O Bi Zr O O Zr", "tags": "0100111100100001010001101111000100100000111011001000101111110001101011012121122222111221122212221112111211211122221211112111212221121222222121111111111111111111111111", "positions_angstrom": [[7.958, 3.794, 7.464], [6.122, 8.514, 9.846], [5.118, 6.359, 5.164], [9.864, 5.05, 5.914], [2.92, 9.661, 9.428], [1.053, 2.784, 9.794], [3.884, 4.929, 10.071], [2.199, 9.826, 13.267], [9.252, 0.925, 7.616], [0.346, 1.408, 5.483], [6.881, 4.538, 12.078], [6.62, 9.999, 7.478], [1.799, 3.466, 8.427], [5.679, 4.941, 7.253], [5.818, 0.955, 5.305], [10.428, 7.481, 11.922], [1.825, 1.175, 6.16], [2.736, 8.598, 12.351], [1.164, 7.209, 6.371], [4.845, 2.131, 5.856], [5.746, 4.946, 5.62], [6.389, 3.623, 9.537], [8.84, 2.796, 11.135], [1.703, 10.051, 6.166], [0.876, 1.253, 10.452], [6.338, 7.134, 12.063], [6.348, 7.016, 10.452], [7.709, 5.938, 14.702], [5.318, 7.782, 7.494], [0.31, 5.913, 6.945], [3.46, 8.271, 5.819], [4.475, 3.898, 11.258], [8.858, 8.914, 8.645], [5.643, 9.071, 8.427], [3.101, 8.762, 10.794], [2.117, 8.838, 8.245], [7.311, 4.863, 5.156], [4.976, 3.59, 5.104], [1.847, 2.175, 7.448], [2.095, 8.552, 6.646], [9.168, 7.412, 9.198], [7.505, 9.468, 17.969], [7.758, 0.682, 9.745], [9.296, 1.217, 5.986], [9.656, 6.172, 12.409], [3.319, 3.985, 8.861], [4.357, 10.012, 8.745], [9.771, 6.56, 7.971], [7.839, 6.669, 9.816], [6.4, 3.652, 7.937], [5.002, 7.804, 5.894], [8.697, 2.614, 5.41], [10.339, 7.542, 10.312], [8.28, 0.032, 5.437], [10.302, 0.266, 9.772], [10.003, 8.928, 12.494], [2.599, 5.602, 10.747], [8.977, 0.017, 8.903], [7.878, 1.485, 11.155], [10.273, 4.112, 20.051], [6.719, 10.214, 5.841], [3.318, 1.574, 5.582], [5.481, 2.404, 7.366], [0.445, 1.017, 12.064], [9.832, 0.012, 12.858], [8.514, 4.124, 5.968], [2.282, 0.527, 10.02], [6.064, 8.851, 5.216], [6.066, 3.515, 11.128], [5.123, 6.022, 9.923], [1.253, 4.799, 7.678], [1.003, 4.891, 15.419], [6.334, 2.412, 22.072], [8.819, 9.345, 19.719], [7.798, 2.41, 23.465], [2.356, 7.726, 20.178], [10.12, 2.228, 18.261], [1.08, 5.913, 22.075], [1.081, 9.417, 22.072], [1.083, 2.416, 22.082], [9.056, 9.426, 21.874], [3.845, 7.666, 23.831], [5.491, 7.395, 16.389], [7.756, 4.257, 20.087], [4.972, 4.004, 20.142], [6.651, 4.158, 23.894], [3.808, 9.427, 21.876], [0.975, 0.636, 18.703], [8.86, 8.069, 16.284], [3.843, 4.164, 23.842], [5.221, 7.661, 22.366], [7.803, 5.91, 23.464], [5.453, 4.2, 16.706], [1.406, 7.665, 23.884], [9.059, 2.414, 21.883], [5.215, 0.663, 22.364], [6.342, 4.194, 18.568], [2.217, 9.504, 18.21], [1.234, 4.362, 13.904], [10.465, 0.666, 22.367], [4.957, 0.717, 20.196], [6.123, 7.834, 18.321], [3.603, 9.485, 19.788], [6.656, 7.661, 23.89], [3.565, 6.058, 19.775], [8.802, 2.42, 19.795], [7.803, 9.414, 23.461], [3.562, 2.429, 19.648], [10.21, 0.648, 20.276], [2.429, 0.716, 20.11], [2.553, 5.913, 23.461], [6.33, 9.412, 22.076], [2.552, 2.414, 23.469], [9.09, 4.165, 23.838], [10.454, 6.034, 18.226], [1.399, 0.663, 23.893], [2.098, 2.272, 18.138], [2.315, 4.633, 16.373], [10.31, 4.171, 16.306], [2.775, 6.716, 17.914], [9.09, 0.662, 23.839], [10.199, 7.667, 20.221], [7.695, 7.59, 19.705], [8.948, 5.901, 19.705], [6.648, 0.663, 23.89], [10.259, 9.432, 18.303], [3.841, 0.666, 23.838], [1.402, 4.167, 23.896], [10.468, 7.666, 22.362], [0.844, 3.912, 18.191], [1.095, 7.775, 18.614], [10.467, 4.162, 22.37], [7.724, 0.585, 19.978], [9.058, 5.916, 21.878], [9.095, 7.667, 23.831], [3.81, 5.911, 21.878], [2.552, 9.418, 23.459], [3.808, 2.418, 21.884], [5.215, 4.159, 22.369], [8.374, 0.455, 12.29], [6.332, 5.909, 22.079], [8.065, 9.779, 15.657], [4.944, 7.776, 20.176], [6.859, 8.91, 14.467], [1.543, 7.397, 12.428], [5.159, 5.958, 18.504], [3.928, 8.022, 13.324], [4.546, 5.77, 14.543], [6.365, 1.983, 11.572], [0.46, 6.425, 15.401], [2.827, 5.437, 12.869], [4.774, 2.072, 17.999], [4.21, 5.737, 16.521], [5.041, 2.025, 15.766], [7.352, 2.467, 18.338], [7.801, 5.632, 17.898], [6.142, 7.08, 14.056], [3.672, 0.449, 15.6], [9.561, 0.055, 14.486], [2.915, 9.159, 15.158], [2.488, 4.344, 19.478], [8.836, 4.25, 12.784], [6.305, 0.642, 18.495], [6.665, 0.756, 16.3], [4.966, 9.482, 18.276], [9.035, 6.162, 16.205]]}, "structure_after_r2SCAN": {"cell_angstrom": [10.5, 10.5, 29.0], "elements": "O O O O Si O Si O O O O O Si O O Si Si Si O Si Si O O O Si O Si O O Si O O O Si O O O O O Si Si O O Si O O O O O Si Si O O O O O O Si Si O Si O O O Si Si O O Si O O Si O Hf Hf O O O O O O O O O O O O Hf O O Hf Hf O O O Hf Hf O O Hf O Hf Hf O Hf Hf Hf Hf O O Hf O Hf O O O O O O O O O O Hf O O O O Hf Hf Hf Hf O O O O Hf O Hf O O Hf O O O O O O O O Bi O Zr Bi O O Zr O O Bi O Bi Zr O O Zr", "tags": "0100111100100001010001101111000100100000111011001000101111110001101011012121122222111221122212221112111211211122221211112111212221121222222121111111111111111111111111", "positions_angstrom": [[7.958, 3.794, 7.464], [6.122, 8.531, 9.849], [5.118, 6.359, 5.164], [9.864, 5.05, 5.914], [2.922, 9.668, 9.403], [1.04, 2.84, 9.769], [3.952, 4.944, 10.043], [2.049, 9.88, 13.044], [9.252, 0.925, 7.616], [0.346, 1.408, 5.483], [7.242, 4.487, 12.131], [6.62, 9.999, 7.478], [1.799, 3.466, 8.427], [5.679, 4.941, 7.253], [5.818, 0.955, 5.305], [10.31, 7.614, 11.819], [1.825, 1.175, 6.16], [2.539, 8.574, 12.225], [1.164, 7.209, 6.371], [4.845, 2.131, 5.856], [5.746, 4.946, 5.62], [6.434, 3.661, 9.54], [8.823, 2.764, 10.823], [1.703, 10.051, 6.166], [0.936, 1.298, 10.367], [6.316, 6.938, 11.933], [6.324, 6.995, 10.334], [8.729, 4.862, 14.437], [5.318, 7.782, 7.494], [0.31, 5.913, 6.945], [3.46, 8.271, 5.819], [4.697, 4.07, 11.3], [8.858, 8.914, 8.645], [5.643, 9.071, 8.427], [3.043, 8.712, 10.714], [2.117, 8.838, 8.245], [7.311, 4.863, 5.156], [4.976, 3.59, 5.104], [1.847, 2.175, 7.448], [2.095, 8.552, 6.646], [9.128, 7.399, 9.149], [8.61, 8.749, 17.484], [7.822, 0.482, 9.911], [9.296, 1.217, 5.986], [9.243, 6.564, 12.485], [3.326, 3.965, 8.893], [4.357, 10.012, 8.745], [9.771, 6.56, 7.971], [7.791, 6.636, 9.68], [6.4, 3.652, 7.937], [5.002, 7.804, 5.894], [8.697, 2.614, 5.41], [10.334, 7.359, 10.22], [8.28, 0.032, 5.437], [10.391, 0.262, 9.714], [9.949, 9.19, 11.998], [2.724, 5.612, 10.816], [9.022, 0.002, 8.917], [7.925, 1.481, 11.192], [11.362, 3.464, 19.614], [6.719, 10.214, 5.841], [3.318, 1.574, 5.582], [5.481, 2.404, 7.366], [0.524, 1.236, 11.968], [10.041, 0.145, 12.76], [8.514, 4.124, 5.968], [2.338, 0.571, 9.962], [6.064, 8.851, 5.216], [6.261, 3.577, 11.151], [5.115, 6.052, 9.724], [1.253, 4.799, 7.678], [2.05, 4.041, 15.02], [7.443, 1.724, 21.614], [9.924, 8.682, 19.259], [8.907, 1.721, 23.006], [3.45, 7.028, 19.745], [11.207, 1.54, 17.846], [2.19, 5.224, 21.617], [2.19, 8.728, 21.613], [2.192, 1.727, 21.623], [10.165, 8.737, 21.416], [4.954, 6.978, 23.372], [6.821, 6.544, 15.977], [8.837, 3.565, 19.583], [6.091, 3.288, 19.679], [7.76, 3.469, 23.436], [4.917, 8.738, 21.417], [2.086, -0.044, 18.303], [9.985, 7.365, 15.662], [4.952, 3.476, 23.383], [6.33, 6.972, 21.907], [8.912, 5.221, 23.005], [6.406, 3.512, 16.217], [2.515, 6.977, 23.425], [10.168, 1.725, 21.424], [6.324, -0.026, 21.906], [7.399, 3.498, 18.06], [3.314, 8.814, 17.81], [2.367, 3.631, 13.51], [11.574, -0.023, 21.908], [6.052, 0.01, 19.744], [7.267, 7.058, 17.91], [4.719, 8.779, 19.34], [7.765, 6.972, 23.432], [4.641, 5.377, 19.348], [9.854, 1.728, 19.324], [8.912, 8.726, 23.002], [4.645, 1.749, 19.234], [11.296, -0.058, 19.828], [3.529, 0.015, 19.695], [3.662, 5.224, 23.002], [7.439, 8.723, 21.617], [3.661, 1.725, 23.011], [10.2, 3.476, 23.379], [11.488, 5.387, 17.746], [2.508, -0.026, 23.435], [3.174, 1.6, 17.765], [3.319, 3.877, 16.056], [11.331, 3.426, 15.922], [3.838, 6.044, 17.46], [10.199, -0.027, 23.381], [11.31, 6.986, 19.768], [8.806, 6.931, 19.308], [10.029, 5.217, 19.268], [7.757, -0.026, 23.431], [11.354, 8.754, 17.829], [4.95, -0.023, 23.379], [2.511, 3.478, 23.437], [11.577, 6.977, 21.904], [1.941, 3.224, 17.772], [2.189, 7.098, 18.178], [11.576, 3.474, 21.911], [8.813, -0.108, 19.488], [10.167, 5.227, 21.42], [10.204, 6.978, 23.373], [4.919, 5.222, 21.42], [3.661, 8.729, 23.001], [4.917, 1.729, 21.425], [6.324, 3.47, 21.911], [8.517, 0.806, 12.58], [7.441, 5.22, 21.62], [8.876, 9.043, 15.32], [6.046, 7.049, 19.752], [7.793, 8.192, 14.024], [1.354, 7.42, 12.352], [6.202, 5.249, 18.068], [3.681, 8.031, 13.284], [5.305, 5.512, 14.14], [6.425, 2.025, 11.594], [1.533, 5.612, 14.912], [3.292, 5.496, 12.869], [5.799, 1.37, 17.579], [5.231, 5.115, 16.095], [5.846, 1.311, 15.347], [8.407, 1.765, 17.848], [8.822, 5.041, 17.493], [7.222, 6.325, 13.652], [4.15, 0.079, 15.289], [10.156, -0.201, 14.38], [2.803, 9.173, 14.888], [3.576, 3.673, 19.076], [9.402, 4.245, 12.342], [7.337, -0.065, 18.029], [7.407, -0.057, 15.905], [6.085, 8.713, 17.854], [10.122, 5.455, 15.817]]}, "run_times": ["melt and quench of 2 cells with the learned potential PET-MAD, 64 runs (166 atoms): 2,964 to 5,564 s each on 4 vCPUs (AMD EPYC).", "r²SCAN relaxation, 128 runs (166 atoms): 110 to 725 s each on 16 vCPUs (AMD EPYC, Intel Xeon).", "HSE06 single point, 4 runs (166 atoms): 494 to 808 s each on 16 vCPUs (AMD EPYC, Intel Xeon)."]}